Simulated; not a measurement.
{"formula": "SrMg2Al2N4", "space_group": "Cm", "property": "infrared spectrum", "method": {"name": "r²SCAN, from the harmonic vibrations at Γ and the Born charges", "program": "dft", "known_error": "In our tests of r²SCAN on 200 measured infrared and Raman lines of 41 crystals, half of the frequencies were within 1.6% and nine in ten within 7%, soft ones worst, but no intensity was compared with a measurement."}, "notes": ["By symmetry, the optical modes are 16A′ + 8A″, seen in both Raman and infrared spectra.", "Only a few kinds of bond are examined in naming a mode's motion, so it may also stretch others.", "The lines are at their harmonic, transverse frequencies. Stability away from Γ wasn't calculated. Intensities are areas, averaged over directions and for a mole of the formula as it's written. A relative one has the largest as 100. Brackets give the direction of the field that is absorbed. Only the main shares of the kinetic energy are given.", "The remaining notes are on the crystal's structure and ground state.", "The gap in r²SCAN is typically 20 to 30% too narrow, by our tests."], "caution": "The crystal's structure or ground state is in some doubt; see the notes after the results.", "values": {"infrared_active_lines": 24, "strongest_line_cm-1": 557, "its_intensity_km_per_mol": 1795, "total_intensity_km_per_mol": 8689, "highest_polar_longitudinal_frequency_cm-1": 815, "lines": [{"frequency_cm-1": 110, "symmetry": "A″ (∥ b)", "relative_intensity": 7, "raman_active": true, "kinetic_energy": "Sr 64%"}, {"frequency_cm-1": 134, "symmetry": "A′ (⊥ b)", "relative_intensity": 11, "raman_active": true, "kinetic_energy": "Sr 47%, N 28%"}, {"frequency_cm-1": 159, "symmetry": "A′ (⊥ b)", "relative_intensity": 10, "raman_active": true, "kinetic_energy": "Sr 59%, N 16%"}, {"frequency_cm-1": 201, "symmetry": "A′ (⊥ b)", "relative_intensity": 0, "raman_active": true, "kinetic_energy": "N 49%, Mg 26%"}, {"frequency_cm-1": 250, "symmetry": "A″ (∥ b)", "relative_intensity": 0, "raman_active": true, "kinetic_energy": "Mg 42%, N 32%, Al 27%"}, {"frequency_cm-1": 271, "symmetry": "A′ (⊥ b)", "relative_intensity": 19, "raman_active": true, "kinetic_energy": "Mg 71%, N 16%"}, {"frequency_cm-1": 323, "symmetry": "A′ (⊥ b)", "relative_intensity": 10, "raman_active": true, "kinetic_energy": "Mg 72%, N 23%"}, {"frequency_cm-1": 327, "symmetry": "A″ (∥ b)", "relative_intensity": 0, "raman_active": true, "kinetic_energy": "Mg 45%, Al 29%, N 25%"}, {"frequency_cm-1": 332, "symmetry": "A″ (∥ b)", "relative_intensity": 0, "raman_active": true, "kinetic_energy": "Al 49%, Mg 26%, N 25%"}, {"frequency_cm-1": 355, "symmetry": "A′ (⊥ b)", "relative_intensity": 18, "raman_active": true, "kinetic_energy": "Al 38%, N 35%, Mg 27%"}, {"frequency_cm-1": 397, "symmetry": "A′ (⊥ b)", "relative_intensity": 7, "raman_active": true, "kinetic_energy": "Al 45%, N 32%, Mg 22%"}, {"frequency_cm-1": 417, "symmetry": "A′ (⊥ b)", "relative_intensity": 5, "raman_active": true, "kinetic_energy": "Al 54%, N 30%"}, {"frequency_cm-1": 489, "symmetry": "A′ (⊥ b)", "relative_intensity": 7, "raman_active": true, "kinetic_energy": "Mg 53%, N 36%"}, {"frequency_cm-1": 507, "symmetry": "A′ (⊥ b)", "relative_intensity": 8, "raman_active": true, "kinetic_energy": "N 64%, Al 31%"}, {"frequency_cm-1": 538, "symmetry": "A′ (⊥ b)", "relative_intensity": 46, "raman_active": true, "kinetic_energy": "N 48%, Al 35%, Mg 16%"}, {"frequency_cm-1": 547, "symmetry": "A″ (∥ b)", "relative_intensity": 0, "raman_active": true, "kinetic_energy": "N 72%, Mg 20%"}, {"frequency_cm-1": 557, "symmetry": "A″ (∥ b)", "relative_intensity": 100, "raman_active": true, "kinetic_energy": "N 67%, Al 26%", "motion": "stretches Al–N"}, {"frequency_cm-1": 561, "symmetry": "A′ (⊥ b)", "relative_intensity": 31, "raman_active": true, "kinetic_energy": "N 51%, Al 34%"}, {"frequency_cm-1": 582, "symmetry": "A″ (∥ b)", "relative_intensity": 15, "raman_active": true, "kinetic_energy": "N 73%, Al 25%", "motion": "stretches Al–N"}, {"frequency_cm-1": 586, "symmetry": "A″ (∥ b)", "relative_intensity": 38, "raman_active": true, "kinetic_energy": "N 71%, Mg 28%"}, {"frequency_cm-1": 636, "symmetry": "A′ (⊥ b)", "relative_intensity": 66, "raman_active": true, "kinetic_energy": "N 77%", "motion": "stretches Al–N"}, {"frequency_cm-1": 667, "symmetry": "A′ (⊥ b)", "relative_intensity": 68, "raman_active": true, "kinetic_energy": "N 77%, Al 20%", "motion": "stretches Al–N"}, {"frequency_cm-1": 700, "symmetry": "A′ (⊥ b)", "relative_intensity": 9, "raman_active": true, "kinetic_energy": "N 85%", "motion": "stretches Al–N"}, {"frequency_cm-1": 775, "symmetry": "A′ (⊥ b)", "relative_intensity": 7, "raman_active": true, "kinetic_energy": "N 88%", "motion": "stretches Al–N"}]}, "structure": {"cell": {"a": 11.489, "b": 3.316, "c": 8.168, "beta": 134.59}, "sites": [["Sr", "2a", 0, 0, 0], ["Mg", "2a", 0.1788, 0, 0.5511], ["Mg", "2a", 0.6438, 0, 0.8252], ["Al", "2a", 0.3765, 0, 0.1855], ["Al", "2a", 0.8151, 0, 0.4577], ["N", "2a", 0.2653, 0, 0.871], ["N", "2a", 0.4005, 0, 0.6285], ["N", "2a", 0.5988, 0, 0.347], ["N", "2a", 0.7996, 0, 0.2108]], "relaxed_in": "r²SCAN", "starting_structure": "a calculated one, made by putting other elements into a structure from the Materials Project or the Crystallography Open Database and relaxing it with the learned potential PET-OMat"}, "ground_state": {"method": "r²SCAN", "program": "dft", "energy_above_hull_meV_per_atom": 14, "magnetic_order": "none"}, "notes_on_the_results": {"notes": ["The Born charges, as means over directions and each element's atoms, are 2.63 for Sr, 1.74 for Mg, 2.45 for Al and −2.75 for N. A line's dipole needn't follow from the mean Born charges, since their principal values run from −3.48 to −2.33 for N.", "The remaining notes are on the crystal's structure and ground state.", "The crystal lies 14 meV per atom above another structure of this formula, one from our own calculations in space group P4/m."]}, "run_times": {"this_property": ["r²SCAN DFPT Γ-point phonons, permittivity and Born charges with their ground state (9 atoms, 81 k-points, further k-points of its own for the field's response): 11 s on 16 vCPUs (AMD EPYC)."]}}